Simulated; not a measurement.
{"formula": "WFe5", "space_group": "F-43m", "property": "electric field gradients and quadrupole couplings", "method": {"name": "r²SCAN", "program": "dft", "known_error": "In our tests on 74 crystals, none a known magnet or with a U, 83 quadrupole couplings lay typically 10% from the measured ones, but small ones can be far off, and in four salts with nearly degenerate d orbitals Fe's Mössbauer splittings were mostly 1.6 to 3 times too large."}, "notes": ["The gradients are for atoms at rest. Vzz is the tensor's principal value of largest size. A site's number counts its element's sites in the structure's order.", "Spin–orbit coupling is left out, which can move the gradients at and beside W. In our tests it moved some heavy elements' by next to nothing, and Bi's in Bi₂Se₃ by over half.", "The gradients are those of the magnetic state, whose order, uneven filling of the orbitals or slight distortion can give a site a gradient or an asymmetry that the structure's symmetry forbids. Where it makes a site's atoms differ, the largest is given.", "The remaining notes are on the crystal's structure and ground state.", "r²SCAN puts the magnetic metals Cr, Fe and Co too low in energy beside many of their compounds, so one that has been made can seem unstable, most of all where that element is among its competing phases.", "The magnetic orders were compared without spin–orbit coupling, which is strong on W, and can change which is lowest.", "r²SCAN can give a metal moments that are too large, or that the real one lacks, and can choose the wrong order."], "caution": "The crystal's structure or ground state is in some doubt; see the notes after the results.", "values": {"sites": {"W": {"Vzz_1e21_V_per_m2": 0.0}, "Fe1": {"Vzz_1e21_V_per_m2": 0.0}, "Fe2": {"Vzz_1e21_V_per_m2": -6.61, "asymmetry": 0.0, "Vzz_axis": "along ⟨111⟩"}}}, "structure": {"cell": {"a": 6.675}, "sites": [["W", "4a", 0, 0, 0], ["Fe", "4c", 0.25, 0.25, 0.25], ["Fe", "16e", 0.6249, 0.6249, 0.6249]], "relaxed_in": "r²SCAN", "starting_structure": "a calculated one from the Alexandria database"}, "ground_state": {"method": "r²SCAN", "program": "dft", "energy_above_hull_meV_per_atom": 171, "magnetic_order": "ferrimagnetic"}, "notes_on_the_results": {"notes": ["By Löwdin's projections, Fe2's d orbitals hold 6.80 electrons, and dxy + dx²−y² − (dxz + dyz)/2 − dz² is −0.13, with z along the axis of Vzz. These counts move charge from anions to cations, so they compare only between sites with like neighbours, and to about 0.03 electron. A positive imbalance makes Vzz more positive, but uneven p orbitals, which aren't counted, often outweigh it.", "The remaining notes are on the crystal's structure and ground state.", "Another structure of this formula, one from Alexandria in space group P4/mmm, lies 98 meV per atom below the crystal."]}, "run_times": {"this_property": ["r²SCAN single point with electric field gradients, 2 runs (6 atoms, spin-polarised): 2.7 min (14×14×14 k-mesh) and 4.0 min (17×17×17 k-mesh) on 4 vCPUs (Intel Xeon).", "r²SCAN single point (6 atoms, 11×11×11 k-mesh, spin-polarised): 70 s on 4 vCPUs (Intel Xeon).", "Together these used 31 vCPU-minutes."]}}